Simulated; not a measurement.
{"series": "the O 1s line of O that is bonded to one Si and one Ti at an interface, from that of the amorphous HfO₂ there, by the stack", "what_changes": "the stack, and the atom's own place and strain", "about": "These values are gathered from the members' own records, and the series may have further members that aren't given here. A pair of members is compared in the methods that have both. The methods disagree on it if two put it in opposite orders, each by more than any stated margin, and it's otherwise too close to tell if one is within that margin. Signs are counted likewise. A percentage is null where the mean size is within the margin. Agreement between methods doesn't show that they're right.", "quantities": [{"quantity": "its shift, in eV", "methods_and_checks": ["XPS binding energies by ΔSCF in VASP 6.6.1, with plane waves to 420 eV and PAW potentials, in the meta-GGA r²SCAN, the meta-GGA LAK and the GGA PBEsol, each self-consistent. A binding energy is the total energy with one core electron taken from one atom, less the ground state's, with the atoms held. The valence electrons relax about the hole. The hole is spherical and has no spin, and the other core electrons are frozen, so there are no multiplets, spin–orbit splittings, satellites or widths. The structures were relaxed beforehand in our DFT code's r²SCAN. The runs have the one k-point (¼, ¼, 0), 0.2 eV of Gaussian smearing and no spin. The electron goes to the Fermi level, so the cell stays neutral. The hole's periodic images are removed by this study's own model of a Gaussian charge between grounded plates, with the oxide's calculated optical permittivity. The metal's electrons screen the hole, partly on its own atom, whose gain is counted in the bands within about 1 eV of the Fermi level. Holes are made only in the metal and within about 5.5 Å of it, since in so small a cell a further one and its images can pull the oxide's conduction band down to the Fermi level. Each binding energy is calculated as a difference from the same line in a gas, and put on an absolute scale by the measured O 1s at 539.9 eV in H₂O (as given in Huang, J. Chem. Theory Comput., 20, 7990, 2024). A shift uses no measured value. Against measurements, this study's HSE06 values (r²SCAN's at metals) were off on average by 0.32 eV (28.4%) in 55 shifts of atoms at interfaces or defects (with the right sign in 50 of the 51 of 0.3 eV or more), 0.33 eV (12.1%) in 16 shifts between layers (with the right sign in 16 of the 16 of 0.3 eV or more) and 0.42 eV (42% of a typical shift of 1 eV) in 38 lines counted from another element's or from a metal's Fermi level. Our marks are 25% with nine right signs in ten for each of the first two groups, and 0.5 eV for the third. By those, the first misses. Without GeO₂'s values, whose miss led us to change Ge's PAW file, the first group was 0.29 eV (26.6%) off, and the first misses. 49 more measured values have no calculated one. A measured peak's assignment to a bonding is itself often inferred, and some were measured on another shell, as Ga's and Ge's 3d. Of the shifts in the first two groups, O's 12 were 0.50 eV (32.1%) off. As a test of the frozen core, HSE06's shifts between gas molecules were set against all-electron ΔSCF in PySCF: O 1s was, on average over 15 shifts, 0.02 eV (1%) off. Each value is one atom's, in one small model, and atoms of one bonding differ by a few tenths of an eV in a glass. The core is frozen but for the hole."], "members": [{"member": "O278 in a stack of amorphous HfO₂ and amorphous SiO₂ between TiN(001) electrodes with 1.7 more O per nm², 2.0 Å into the amorphous SiO₂ from the electrode's outer plane at interface 2", "note": "The clean stack has fields of its own, which a charged defect feels: its bands fall towards the boundary between the oxides from both sides, by about 1.2 eV through the SiO₂. At a gate the oxide's mean line has the screening of up to three holes, which the metal screens unevenly, so it's uncertain by a few tenths of an eV.", "r²SCAN": -1.06, "LAK": -1.06, "PBEsol": -0.98}, {"member": "O310 in a stack of amorphous HfO₂ and amorphous SiO₂ between TiN(001) electrodes with 1.7 more O per nm², 2.0 Å into the amorphous SiO₂ from the electrode's outer plane at interface 2", "note": "The clean stack has fields of its own, which a charged defect feels: its bands fall towards the boundary between the oxides from both sides, by about 1.2 eV through the SiO₂. At a gate the oxide's mean line has the screening of up to three holes, which the metal screens unevenly, so it's uncertain by a few tenths of an eV.", "r²SCAN": -0.79, "LAK": -0.77, "PBEsol": -0.75}], "agreement": {"margin": 0.1, "all methods": {"on_each_member's_sign": {"agree": 2, "disagree": 0}, "on_each_pair's_order": {"agree": 1, "disagree": 0}}, "LAK against r²SCAN": {"on_each_member's_sign": {"agree": 2, "disagree": 0}, "on_each_pair's_order": {"agree": 1, "disagree": 0}, "mean_difference": 0.01, "mean_absolute_difference_as_percent_of_the_mean_size": 1.1, "mean_absolute_difference_in_changes_between_members_as_percent_of_their_mean_size": 7.4}, "PBEsol against r²SCAN": {"on_each_member's_sign": {"agree": 2, "disagree": 0}, "on_each_pair's_order": {"agree": 1, "disagree": 0}, "mean_difference": 0.06, "mean_absolute_difference_as_percent_of_the_mean_size": 6.5, "mean_absolute_difference_in_changes_between_members_as_percent_of_their_mean_size": 14.8}}}]}